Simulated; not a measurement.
{"formula": "C4H6CoO6", "space_group": "P2_1/c", "property": "electric field gradients and quadrupole couplings", "method": {"name": "r²SCAN+U+rVV10 (U = 2.3 eV on Co)", "program": "dft", "known_error": "In our tests on 74 crystals, none a known magnet or with a U, 83 quadrupole couplings lay typically 10% from the measured ones, but small ones can be far off, and in four salts with nearly degenerate d orbitals Fe's Mössbauer splittings were mostly 1.6 to 3 times too large."}, "notes": ["The gradients are for atoms at rest. Vzz is the tensor's principal value of largest size. A coupling is the size of eQVzz/h, for the isotope's tabulated quadrupole moment Q (Stone, IAEA, INDC(NDS)-0833, 2021). A site's number counts its element's sites in the structure's order.", "The gradients are those of the magnetic state, whose order, uneven filling of the orbitals or slight distortion can give a site a gradient or an asymmetry that the structure's symmetry forbids. Where it makes a site's atoms differ, the largest is given. An NQR line leaves out the hyperfine field of that order, which would split it.", "Our tests had no ²H. Where water or a CH₃, NH₃ or NH₄ group turns, a measured coupling is an average, and can be far smaller.", "The remaining notes are on the crystal's structure and ground state.", "In our tests on oxides, the gap in r²SCAN with a U missed measured ones by 0.5 eV on average, and was about as often too wide as too narrow.", "r²SCAN+U+rVV10 can choose the wrong magnetic order, or give one to a crystal that really has none."], "caution": "Some of these results are doubtful; see the notes after them.", "structure": {"cell": {"a": 5.045, "b": 6.822, "c": 9.13, "beta": 109.6}, "sites": [["Co", "2a", 0, 0, 0], ["H", "4e", 0.2199, -0.0061, 0.4122], ["H", "4e", 0.3447, 0.1882, 0.3231], ["H", "4e", 0.473, 0.2032, 0.0675], ["C", "4e", 0.0966, 0.6957, 0.2144], ["C", "4e", 0.203, 0.1512, 0.3871], ["O", "4e", 0.1959, 0.6125, 0.3453], ["O", "4e", 0.2386, 0.6855, 0.6655], ["O", "4e", 0.2709, 0.2401, 0.0282]], "relaxed_in": "r²SCAN+U+rVV10 (U = 2.3 eV on Co)", "starting_structure": "a measured one from the Crystallography Open Database"}, "values": {"sites": {"Co": {"Vzz_1e21_V_per_m2": 11.2, "asymmetry": 0.33, "Vzz_axis": "at 62° to its shortest bond (to O)", "isotope": "59Co", "quadrupole_coupling_size_MHz": 114, "highest_NQR_line_MHz": 24.1}, "H1": {"Vzz_1e21_V_per_m2": 2.66, "asymmetry": 0.09, "isotope": "2H", "quadrupole_coupling_size_MHz": 0.184, "highest_NQR_line_MHz": 0.142}, "H2": {"Vzz_1e21_V_per_m2": 2.57, "asymmetry": 0.09, "isotope": "2H", "quadrupole_coupling_size_MHz": 0.178, "highest_NQR_line_MHz": 0.137}, "H3": {"Vzz_1e21_V_per_m2": 2.89, "asymmetry": 0.17, "isotope": "2H", "quadrupole_coupling_size_MHz": 0.2, "highest_NQR_line_MHz": 0.158}, "C1": {"Vzz_1e21_V_per_m2": 4.07, "asymmetry": 0.39}, "C2": {"Vzz_1e21_V_per_m2": 4.04, "asymmetry": 0.28}, "O1": {"Vzz_1e21_V_per_m2": -10.4, "asymmetry": 0.97, "isotope": "17O", "quadrupole_coupling_size_MHz": 6.45, "highest_NQR_line_MHz": 1.72}, "O2": {"Vzz_1e21_V_per_m2": -11.8, "asymmetry": 0.62, "isotope": "17O", "quadrupole_coupling_size_MHz": 7.29, "highest_NQR_line_MHz": 2.05}, "O3": {"Vzz_1e21_V_per_m2": -15.6, "asymmetry": 0.96, "isotope": "17O", "quadrupole_coupling_size_MHz": 9.65, "highest_NQR_line_MHz": 2.57}}}, "ground_state": {"method": "r²SCAN+U+rVV10", "program": "dft", "energy_above_hull_meV_per_atom": 152, "magnetic_order": "antiferromagnetic"}, "notes_on_the_results": {"notes": ["By Löwdin's projections, Co's d orbitals hold 7.22 electrons, and dxy + dx²−y² − (dxz + dyz)/2 − dz² is +0.44, with z along the axis of Vzz. These counts move charge from anions to cations, so they compare only between sites with like neighbours, and to about 0.03 electron. A positive imbalance makes Vzz more positive, but uneven p orbitals, which aren't counted, often outweigh it.", "Where the asymmetry is near 1, Vzz's sign and axis say little.", "The remaining notes are on the crystal's structure and ground state.", "The crystal's relaxation moved far from the starting structure.", "Its volume ends 13% smaller and its cell's b ends 13% shorter than in the measured structure from which it began. The calculation leaves out thermal and zero-point expansion.", "The electrons with a U may settle in several states, and this is the lowest that a search found in this cell."]}, "run_times": {"this_property": ["r²SCAN+U+rVV10 single point with electric field gradients (34 atoms, 140 k-points, spin-polarised): 63 s on 16 vCPUs (AMD EPYC).", "r²SCAN+U+rVV10 single point (34 atoms, 140 k-points, spin-polarised): 87 s on 16 vCPUs (AMD EPYC).", "Together these used 40 vCPU-minutes."]}}